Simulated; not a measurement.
{"formula": "WB4", "space_group": "P6_3/mmc", "property": "the elastic constants, and the bulk, shear and Young's moduli", "method": {"name": "small strains, starting from the crystal as relaxed in r²SCAN+D4", "program": "our DFT code", "run_in": "r²SCAN+D4", "as_run": ["Our DFT code strained the relaxed crystal, in r²SCAN+D4."], "in_general": "The cell is strained slightly along each independent direction, its atoms are relaxed, and the elastic constants are read from the stresses, in the ground state's own method and magnetic order. The moduli are Hill's means for a dense polycrystal at 0 K. They say how a perfect crystal gives at first, and nothing of when it yields or breaks. Our DFT code, VASP or ABINIT gives the forces and stresses, and our own scripts fit the constants to them. Outside our DFT code they also relax the atoms, and they correct VASP's stress for its cutoff.", "caveats": ["Two compounds called WB₄ have this group. This is the stoichiometric one, made under high pressure, and a model of the usual one, which is about WB₄.₂, is calculated apart."]}, "notes": ["Our DFT code strained the relaxed crystal, in r²SCAN+D4."], "structure": {"cell": {"a": 2.942, "c": 10.936}, "sites": [["W", "2c", "1/3", "2/3", 0.25], ["B", "4f", "1/3", "2/3", 0.0457], ["B", "4f", "1/3", "2/3", 0.6112]], "relaxed_in": "r²SCAN+D4", "starting_structure": "a calculated one from the Open Quantum Materials Database"}, "values": {"bulk_modulus_in_GPa": 310, "shear_modulus_in_GPa": 234, "Young's_modulus_in_GPa": 561}, "notes_on_the_results": {"notes": ["Elastic constants in GPa (atoms relaxed under strains of about 2%, x along a and y in the plane of a and b): C₁₁ = 591, C₁₂ = 122, C₁₃ = 102, C₃₃ = 1032, C₄₄ = 180.", "A polycrystal, by Hill's mean: bulk modulus 310 GPa, shear modulus 234 GPa, Young's modulus 561 GPa, Poisson's ratio 0.20.", "A scan of these strained cells with the program dftd4 found no sharp step in D4."]}, "run_times": {"this_calculation": ["Our DFT code, r²SCAN+D4 relaxation in a fixed cell for the elastic constants, 5 runs (10 atoms, 3,703 k-points): from 10 s (3 steps) to 1.8 min (5 steps) on 16 vCPUs (AMD EPYC), summing to 3.9 min.", "dftd4, D4 dispersion coefficients under strain (10 atoms): 1 s on 4 vCPUs (Intel Xeon).", "Together these used 62 vCPU-minutes."]}}